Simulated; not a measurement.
{"film": "amorphous In–Ga–Zn oxide (In:Ga:Zn = 1:2:1)", "defect": "one added H", "series": "Added H atoms in amorphous In–Ga–Zn oxide (In:Ga:Zn = 1:2:1), from site to site", "method": "Plane-wave PAW DFT in our DFT code, at the one k-point (¼, ¼, ¼) and at the film's own fixed lattice. r²SCAN found the structures, with the middle of a smooth cutoff at 330 eV in the searches and then at 540 eV. HSE06, DD-PBE0 and HISS are single points at those structures, at 510 eV. DD-PBE0 has 1/ε∞ = 0.287 of exact exchange, by the film's calculated ε∞, and HISS is a double range-separated hybrid. An even number of electrons was relaxed without spin, and then tested for a lower magnetic state in r²SCAN, but in the hybrids only at saddles with a narrow gap. \"HSE06, relaxed\" is no single point, but has each structure converged again in HSE06. At each charge DFT relaxed starting structures about the site, and for a full shell that stayed there a learned potential proposed more. The lowest form at the site was taken, which needn't be the lowest in the cell. Where hops were searched, it then settled, step by step, into any lower minimum that it reaches with its electrons kept, either over less than 0.2 eV or, if that minimum is no hop away, by a way no higher than its lowest hop. Values are for the settled form unless they say otherwise. H was searched throughout one sphere, of radius 3.5 Å about an O, so its forms lie at different places. At +1 it's a hydroxyl. At −1 it was searched as H⁻ on metal, and separately as a hydroxyl beside two electrons that metals trap within 4.2 Å of the H, and a level takes the lower of those in each method unless it says otherwise. That second search mostly began by drawing two metals together as the O between them made way. It had no learned potential, hops or settling, so how fast its form arises is unknown, and charge 0 wasn't started from it. A hop moves an O or H by over 1.5 Å to another site, or changes what an H is bonded to. It keeps any trapped electrons at every minimum and saddle on its way, and in r²SCAN has a barrier back of at least 0.15 eV. Its barrier is r²SCAN's highest saddle over the start, with no zero-point energy or correction for images. Where it has several, those within 0.1 eV of that one were tested too, and some lower ones, as where its prefactor is large. Its rate adds the waiting time over any of them that lengthens the wait by a quarter or more in some method. An untested one may still be the slowest. A rate is along that one way, and counts no time in any minimum but the start. A hop's end may fall further. A single hop may be undone, so these aren't the activation energies of diffusion. Climbing-image nudged elastic bands (NEBs) ran towards the likeliest neighbouring minima. A saddle was sought at each hump, and any that converged was relaxed down both sides, until saddles, or NEBs with no hump, joined the two ends, or a few rounds had run. The lowest hops found are given, with each sort of end in turn. Rates are from harmonic transition-state theory with quantum modes and no thermal expansion, times Skodje and Truhlar's tunnelling factor for a parabolic barrier. A prefactor is one saddle's rate divided by exp(−barrier/kT), so it includes the zero-point energy, which the barrier leaves out. Every method's rate has r²SCAN's prefactor, in which any other mode within 15 cm⁻¹ of zero counts as 15. The modes are the whole cell's, at the lower cutoff. Structures and charges are r²SCAN's. In, Ga and Zn count as bonded to O within 2.65, 2.35 and 2.5 Å, and to H within 2.45, 2.2 and 2.25. A bond to O is broken or made if it passes that by 0.15 Å on both sides. Coordinates are in Å from the O, the vacant site, the H or the middle of two H.", "film's_making": "The film is modelled by 8 cubic, periodic and stoichiometric cells of 171 atoms, with no surface and no hydrogen of their own. A learned potential cooled each from a melt, at 10 K/ps from 1,900 to 700 K, at no pressure. r²SCAN relaxed the cells to zero pressure, though a cube keeps a shear stress of about 1 GPa, and aged them: it put a vacancy (neutral, and +2) or a proton at each O, or a hydride beside each metal atom, relaxed, undid that and relaxed again, and kept any form that was over 0.04 eV lower with no O–O or metal–metal bond. A wider search can still find lower ones. A sputtered or ALD film isn't made so, and its structure may differ.", "known_errors": "At 34 sites r²SCAN's search was repeated with twice the effort and another seed. Of their 50 lowest barriers, 37 stayed within 0.05 eV. The rest moved by a median of 24%, and three several-fold, mostly as the defect began in another form. At the full cutoff and with opposite finite differences, 12 hops' r²SCAN prefactors moved by 0.08 of a decade (root mean square; 20%), but the harmonic approximation itself wasn't tested. Converged again in cells eight times as large, in r²SCAN at the lower cutoff, 61 barriers moved by 0.10 eV (root mean square; 12% of their mean), and most where the defect rearranges the film widely. Nine more had saddles whose filled level lay over r²SCAN's conduction edge or within 0.3 eV of it, and at least four of those ionised. Even with their electrons kept at the defect, the nine fell by 25% on average (17% in HSE06 at those structures), and two by over 75%. At the same structures, 31 r²SCAN barriers differed in VASP by 0.05 eV (root mean square; 6%). Against the RPA at the same structures, 36 barriers of defects with H were on average 12% lower in r²SCAN, and 7 to 8% in HSE06 and DD-PBE0, while HISS's scattered by 12%. For 24 of bare vacancies, the root mean square difference was 5% in HSE06 and DD-PBE0, 10% in r²SCAN and 14% in HISS. ", "lab_check": "We found no measurement of single hops in a film, or of H⁻'s, so only H⁺'s long-range diffusion was tested. For H⁺ in crystalline In₂O₃, HSE06's diffusivity at 450 °C was 6 times the measured one, within our bar of 30 times, but its activation energy was 44% (0.21 eV) too high, which misses our bar of 25%. In amorphous InGaZnO₄, HSE06's diffusivity (a geometric mean of eight cells) was off from four measured ones by a factor of 12 (from the logarithms' root mean square), within the bar of 30, being about 12 times too low at 100 °C and 19 times too high at 400. Its activation energy was 54% (0.44 eV) over the slope through those four, which misses the bar of 25%, and the other methods' were 46 to 68% over. The search was widened after the first comparison, in which HSE06 had a factor of 14 and 61%. The four are from one study, by way of a later paper's figure, of films rich in H whose ratio we took to be 1:1:1, and don't lie on one line: deuterium's slope up to 200 °C is 0.89 eV, and H's from 300 °C is 1.29. In crystalline ZnO, where we set no bar as measured slopes disagree, HSE06's diffusivity at 300 °C was about 85 times two measured ones, which traps may lower. Models of films' anneals and transistors' drift that were built on like calculations have missed their tests against measurements.", "cell": {"atoms": "In18 Ga36 Zn18 O99", "side_Å": 12.83, "film's_density_g/cm³": 5.66}, "site": "cell 3, site 150, an O that was chosen at random, apart from its cell's others", "charges": [{"charge": "+1", "start": {"hydrogen_is": "a hydroxyl", "hydrogen": [{"nearest_O_Å": 0.973, "next_O_Å": 2.09, "between_those_O_Å": 2.71, "nearest_O's_metals": "Zn at 2.03 Å (4 O), In at 2.14 Å (6 O), In at 2.44 Å (6 O)", "Bader_charge_e": 0.59}]}, "search": "34 relaxations at neighbouring places, 48 NEBs and 56 saddles, after pooling with another search in this cell", "hops": [{"hop": "the proton moves to another O", "saddles_on_the_way": 1, "H_moves_Å": [1.27], "film's_change": {"furthest_move": "O by 0.32 Å"}, "saddle": {"its_unstable_mode_moves_most": "H", "hydrogen": [{"nearest_O_Å": 1.153, "next_O_Å": 1.32, "between_those_O_Å": 2.39, "nearest_O's_metals": "Ga at 1.94 Å (5 O), Zn at 2.03 Å (4 O), In at 2.19 Å (6 O)", "Bader_charge_e": 0.62}], "atoms_within_3.5_Å_of_the_moving_H_xyz": "H 0.00 0.00 0.00; O 0.63 -0.90 0.37; O -0.47 1.22 0.18; In 1.36 0.81 1.53; Ga -0.67 -2.10 1.17; O -2.11 -0.93 1.17; Zn -2.22 1.02 1.04; O -0.79 -1.03 -2.52; O 2.18 1.89 -0.14; Zn 2.08 -2.07 -0.42; In 0.33 2.84 -0.87; Ga 0.15 0.46 -3.29; O 0.08 1.50 2.99; O -0.46 -3.40 -0.18; O -0.55 2.10 -2.72", "imaginary_wavenumber_cm⁻¹": 823}, "end": {"hydrogen_is": "a hydroxyl", "hydrogen": [{"nearest_O_Å": 0.977, "next_O_Å": 2.3, "between_those_O_Å": 3.11, "nearest_O's_metals": "Ga at 2.04 Å (5 O), Zn at 2.05 Å (4 O), In at 2.22 Å (6 O)", "Bader_charge_e": 0.61}]}, "end_over_the_start_eV": {"r²SCAN": 0.31, "HSE06": 0.33, "DD-PBE0": 0.34, "HISS": 0.38, "HSE06, relaxed": 0.33}, "barrier_eV": {"r²SCAN": 0.5, "HSE06": 0.52, "DD-PBE0": 0.54, "HISS": 0.63, "HSE06, relaxed": 0.52}, "barrier's_range_across_methods": {"eV": 0.13, "percent_of_their_mean": 24}, "zero-point_change_eV": -0.12, "rates": {"100 °C": {"prefactor_THz": 230.0, "log10_of_the_rate_per_second": {"r²SCAN": 7.7, "HSE06": 7.4, "DD-PBE0": 7.0, "HISS": 5.9, "HSE06, relaxed": 7.4}, "range_in_decades": 1.8, "H's_rate_over_D's": 3.7}, "250 °C": {"prefactor_THz": 74.0, "log10_of_the_rate_per_second": {"r²SCAN": 9.1, "HSE06": 8.9, "DD-PBE0": 8.6, "HISS": 7.8, "HSE06, relaxed": 8.9}, "range_in_decades": 1.3, "H's_rate_over_D's": 2.7}, "400 °C": {"prefactor_THz": 41.0, "log10_of_the_rate_per_second": {"r²SCAN": 9.9, "HSE06": 9.8, "DD-PBE0": 9.6, "HISS": 8.9, "HSE06, relaxed": 9.8}, "range_in_decades": 1.0, "H's_rate_over_D's": 2.2}}}, {"hop": "the proton moves to another O", "saddles_on_the_way": 2, "H_moves_Å": [2.19], "film's_change": {"furthest_move": "Ga by 1.43 Å", "move_over_0.5_Å": "1 Ga, 2 Zn and 4 O", "bonds_broken": "3 Ga–O and 3 Zn–O", "bonds_made": "2 In–O, 1 Ga–O and 1 Zn–O"}, "saddle": {"its_unstable_mode_moves_most": "H", "hydrogen": [{"nearest_O_Å": 1.187, "next_O_Å": 1.26, "between_those_O_Å": 2.43, "nearest_O's_metals": "Ga at 1.94 Å (4 O), Zn at 2.06 Å (4 O), In at 2.18 Å (5 O)", "Bader_charge_e": 0.61}], "atoms_within_3.5_Å_of_the_moving_H_xyz": "H 0.00 0.00 0.00; O 0.37 0.03 1.13; O -0.17 -0.02 -1.24; In 2.16 -0.74 0.15; Zn -2.10 -0.58 -1.00; Ga 0.55 1.88 1.68; Zn -1.10 -0.38 2.52; O 1.27 -2.22 -1.09; In 0.86 1.78 -1.97; O -1.60 -2.33 -0.30; O 1.49 2.50 0.10; O -1.14 2.50 1.33; O 2.65 0.58 -1.42; Ga 0.53 -1.01 -2.85; Ga -1.93 2.59 -0.31; O -2.90 1.16 -0.94; Ga -0.01 -3.28 -0.24; O -2.87 -0.49 1.84", "imaginary_wavenumber_cm⁻¹": 764}, "end": {"hydrogen_is": "a hydroxyl", "hydrogen": [{"nearest_O_Å": 0.98, "next_O_Å": 1.87, "between_those_O_Å": 2.72, "nearest_O's_metals": "Ga at 1.99 Å (5 O), Zn at 2.11 Å (4 O), In at 2.21 Å (6 O)", "Bader_charge_e": 0.59}]}, "end_over_the_start_eV": {"r²SCAN": 1.03, "HSE06": 1.14, "DD-PBE0": 1.18, "HISS": 1.31, "HSE06, relaxed": 1.13}, "barrier_eV": {"r²SCAN": 1.19, "HSE06": 1.32, "DD-PBE0": 1.38, "HISS": 1.57, "HSE06, relaxed": 1.31}, "barrier's_range_across_methods": {"eV": 0.38, "percent_of_their_mean": 28}, "zero-point_change_eV": -0.14, "other_saddles_that_slow_it": [{"over_r²SCAN's_highest_eV": {"r²SCAN": -0.15, "HSE06": -0.17, "DD-PBE0": -0.18, "HISS": -0.23}, "imaginary_wavenumber_cm⁻¹": 58, "zero-point_change_eV": -0.04, "prefactor_THz": {"100 °C": 31.0, "250 °C": 26.0, "400 °C": 24.0}}], "rates": {"100 °C": {"prefactor_THz": 690.0, "log10_of_the_rate_per_second": {"r²SCAN": -1.3, "HSE06": -3.0, "DD-PBE0": -3.9, "HISS": -6.4, "HSE06, relaxed": -2.9}, "range_in_decades": 5.1, "H's_rate_over_D's": 2.6}, "250 °C": {"prefactor_THz": 230.0, "log10_of_the_rate_per_second": {"r²SCAN": 2.8, "HSE06": 1.6, "DD-PBE0": 1.0, "HISS": -0.8, "HSE06, relaxed": 1.7}, "range_in_decades": 3.6, "H's_rate_over_D's": 2.1}, "400 °C": {"prefactor_THz": 120.0, "log10_of_the_rate_per_second": {"r²SCAN": 5.1, "HSE06": 4.1, "DD-PBE0": 3.6, "HISS": 2.3, "HSE06, relaxed": 4.2}, "range_in_decades": 2.8, "H's_rate_over_D's": 1.8}}, "notes": ["Its rates, and H's over D's (in r²SCAN), count the other saddle given too, while the barrier and the prefactor beside them are those of r²SCAN's highest alone. A height over it is from single points at both saddles, as the search left them, with spin tested only at a narrow gap. Relaxed HSE06 takes HSE06's."]}, {"hop": "the proton moves to another O", "saddles_on_the_way": 4, "at_the_highest": "a rearrangement on the way", "H_moves_Å": [2.5], "film's_change": {"furthest_move": "Ga by 1.99 Å", "move_over_0.5_Å": "1 Ga, 7 O and 2 Zn", "bonds_broken": "2 In–O, 2 Ga–O and 2 Zn–O", "bonds_made": "2 In–O, 5 Ga–O and 1 Zn–O"}, "saddle": {"its_unstable_mode_moves_most": "O", "hydrogen": [{"nearest_O_Å": 0.996, "next_O_Å": 1.71, "between_those_O_Å": 2.69, "nearest_O's_metals": "Ga at 1.94 Å (4 O), In at 2.24 Å (6 O), Zn at 2.29 Å (5 O)", "Bader_charge_e": 0.6}], "moving_O's_metals": "Ga at 1.82 Å (4 O), In at 2.12 Å (6 O)", "atoms_within_3.5_Å_of_the_moving_O_xyz": "O 0.00 0.00 0.00; Ga -1.47 0.09 -1.08; In 0.73 0.81 1.82; Ga 0.71 1.90 -1.37; Ga 0.46 -2.16 1.10; O -0.45 -1.01 2.37; O 1.94 1.88 0.22; O -0.74 1.11 -2.53; O 2.01 -2.10 0.15; O -2.13 -1.60 -1.24; O 1.87 0.70 -2.28; O -1.00 2.03 2.09; O -2.91 1.20 -0.57; O -0.60 3.09 -0.60; O 2.45 -0.45 2.44", "imaginary_wavenumber_cm⁻¹": 160}, "end": {"hydrogen_is": "a hydroxyl", "hydrogen": [{"nearest_O_Å": 0.983, "next_O_Å": 1.67, "between_those_O_Å": 2.63, "nearest_O's_metals": "Ga at 1.87 Å (5 O), Ga at 2.00 Å (6 O)", "Bader_charge_e": 0.62}]}, "end_over_the_start_eV": {"r²SCAN": 0.45, "HSE06": 0.51, "DD-PBE0": 0.55, "HISS": 0.72, "HSE06, relaxed": 0.51}, "barrier_eV": {"r²SCAN": 1.19, "HSE06": 1.32, "DD-PBE0": 1.38, "HISS": 1.56, "HSE06, relaxed": 1.3}, "barrier's_range_across_methods": {"eV": 0.37, "percent_of_their_mean": 27}, "zero-point_change_eV": -0.05, "rates": {"100 °C": {"prefactor_THz": 36.0, "log10_of_the_rate_per_second": {"r²SCAN": -2.5, "HSE06": -4.2, "DD-PBE0": -5.0, "HISS": -7.5, "HSE06, relaxed": -4.1}, "range_in_decades": 5.0, "H's_rate_over_D's": 1.1}, "250 °C": {"prefactor_THz": 27.0, "log10_of_the_rate_per_second": {"r²SCAN": 2.0, "HSE06": 0.7, "DD-PBE0": 0.2, "HISS": -1.6, "HSE06, relaxed": 0.9}, "range_in_decades": 3.5, "H's_rate_over_D's": 1.1}, "400 °C": {"prefactor_THz": 23.0, "log10_of_the_rate_per_second": {"r²SCAN": 4.5, "HSE06": 3.5, "DD-PBE0": 3.1, "HISS": 1.7, "HSE06, relaxed": 3.6}, "range_in_decades": 2.8, "H's_rate_over_D's": 1.1}}}, {"hop": "the proton moves to another O", "saddles_on_the_way": 2, "H_moves_Å": [1.5], "film's_change": {"furthest_move": "Ga by 1.34 Å", "move_over_0.5_Å": "1 Ga and 3 O", "bonds_broken": "2 Ga–O and 2 Zn–O", "bonds_made": "2 In–O, 1 Ga–O and 1 Zn–O"}, "saddle": {"its_unstable_mode_moves_most": "H", "hydrogen": [{"nearest_O_Å": 1.175, "next_O_Å": 1.33, "between_those_O_Å": 2.37, "nearest_O's_metals": "Ga at 1.88 Å (4 O), Ga at 2.03 Å (5 O), Zn at 2.11 Å (5 O)", "Bader_charge_e": 0.62}], "atoms_within_3.5_Å_of_the_moving_H_xyz": "H 0.00 0.00 0.00; O -1.06 -0.12 0.49; O 1.28 -0.34 0.17; Ga 0.13 -1.68 1.01; O 0.38 2.03 -0.57; Zn -1.21 1.96 0.78; O -0.17 -0.27 -2.59; In 2.02 1.48 1.02; Ga 0.74 1.37 -2.32; Ga -2.68 -0.93 -0.03; O 0.35 -2.86 -0.43; O 0.42 2.26 2.16; Zn 2.89 -1.27 -0.66; O -1.54 -2.69 1.29; O -3.01 0.26 -1.55; O 0.82 -2.00 2.67; In 0.48 -2.40 -2.48", "imaginary_wavenumber_cm⁻¹": 1147}, "end": {"hydrogen_is": "a hydroxyl", "hydrogen": [{"nearest_O_Å": 0.981, "next_O_Å": 2.05, "between_those_O_Å": 2.73, "nearest_O's_metals": "Ga at 1.92 Å (5 O), Ga at 2.00 Å (5 O), Zn at 2.22 Å (5 O)", "Bader_charge_e": 0.62}]}, "end_over_the_start_eV": {"r²SCAN": 1.34, "HSE06": 1.48, "DD-PBE0": 1.53, "HISS": 1.74, "HSE06, relaxed": 1.47}, "barrier_eV": {"r²SCAN": 1.78, "HSE06": 1.93, "DD-PBE0": 2.0, "HISS": 2.26, "HSE06, relaxed": 1.92}, "barrier's_range_across_methods": {"eV": 0.48, "percent_of_their_mean": 24}, "zero-point_change_eV": -0.17, "rates": {"100 °C": {"prefactor_THz": 2600.0, "log10_of_the_rate_per_second": {"r²SCAN": -8.6, "HSE06": -10.6, "DD-PBE0": -11.6, "HISS": -15.1, "HSE06, relaxed": -10.5}, "range_in_decades": 6.5, "H's_rate_over_D's": 5.9}, "250 °C": {"prefactor_THz": 450.0, "log10_of_the_rate_per_second": {"r²SCAN": -2.5, "HSE06": -3.9, "DD-PBE0": -4.6, "HISS": -7.1, "HSE06, relaxed": -3.9}, "range_in_decades": 4.7, "H's_rate_over_D's": 3.3}, "400 °C": {"prefactor_THz": 200.0, "log10_of_the_rate_per_second": {"r²SCAN": 1.0, "HSE06": -0.2, "DD-PBE0": -0.7, "HISS": -2.6, "HSE06, relaxed": -0.1}, "range_in_decades": 3.6, "H's_rate_over_D's": 2.5}}}]}, {"charge": "−1", "start": {"hydrogen_is": "H on metal", "hydrogen": [{"nearest_O_Å": 2.477, "its_metals": "Zn at 1.82 Å (4 O), In at 1.90 Å (5 O)", "Bader_charge_e": -0.45}]}, "search": "22 relaxations at neighbouring places, 15 NEBs and 18 saddles", "ionising": "It can give electrons to the conduction band, as it becomes a hydroxyl. In r²SCAN the lowest such way found has its top 0.87 eV over the start. That is only an upper bound, and has no rate, since the band lies well over its true edge at this k-point.", "hops": [{"hop": "H moves among the metals", "saddles_on_the_way": 1, "at_the_highest": "a rearrangement on the way", "H_moves_Å": [2.0], "film's_change": {"furthest_move": "O by 1.22 Å", "move_over_0.5_Å": "3 O", "bonds_broken": "1 Ga–O and 1 Zn–O", "bonds_made": "1 In–O and 1 Zn–O"}, "saddle": {"its_unstable_mode_moves_most": "H", "hydrogen": [{"nearest_O_Å": 2.528, "its_metals": "Zn at 1.86 Å (4 O), Ga at 1.96 Å (4 O)", "Bader_charge_e": -0.49}], "atoms_within_3.5_Å_of_the_moving_H_xyz": "H 0.00 0.00 0.00; Zn -0.56 0.12 -1.77; Ga 1.66 0.87 0.59; In -2.36 0.12 0.79; O -1.90 1.45 -0.83; O 1.06 2.28 -0.45; O 1.82 -0.52 1.88; O -1.04 1.25 2.14; O 2.62 -0.44 -0.46; O -0.25 -1.81 -2.01; Zn -0.81 2.85 0.01; O -1.68 -1.34 2.27; Ga 2.46 -1.96 0.82; O 0.53 1.10 -3.14; Zn -1.61 -2.87 -1.11; O -3.07 -1.60 -0.39; Ga -0.90 -0.10 3.37", "imaginary_wavenumber_cm⁻¹": 94}, "end": {"hydrogen_is": "H on metal", "hydrogen": [{"nearest_O_Å": 2.427, "its_metals": "Ga at 1.57 Å (3 O)", "Bader_charge_e": -0.44}]}, "end_over_the_start_eV": {"r²SCAN": -0.05, "HSE06": 0.02, "DD-PBE0": 0.03, "HISS": 0.05, "HSE06, relaxed": 0.02}, "barrier_eV": {"r²SCAN": 0.25, "HSE06": 0.28, "DD-PBE0": 0.3, "HISS": 0.34, "HSE06, relaxed": 0.28}, "barrier's_range_across_methods": {"eV": 0.1, "percent_of_their_mean": 33}, "zero-point_change_eV": -0.05, "rates": {"100 °C": {"prefactor_THz": 13.0, "log10_of_the_rate_per_second": {"r²SCAN": 9.8, "HSE06": 9.3, "DD-PBE0": 9.1, "HISS": 8.5, "HSE06, relaxed": 9.3}, "range_in_decades": 1.3, "H's_rate_over_D's": 1.2}, "250 °C": {"prefactor_THz": 10.0, "log10_of_the_rate_per_second": {"r²SCAN": 10.6, "HSE06": 10.3, "DD-PBE0": 10.1, "HISS": 9.7, "HSE06, relaxed": 10.3}, "range_in_decades": 0.9, "H's_rate_over_D's": 1.1}, "400 °C": {"prefactor_THz": 9.1, "log10_of_the_rate_per_second": {"r²SCAN": 11.1, "HSE06": 10.8, "DD-PBE0": 10.7, "HISS": 10.4, "HSE06, relaxed": 10.8}, "range_in_decades": 0.7, "H's_rate_over_D's": 1.1}}}, {"hop": "H moves among the metals", "saddles_on_the_way": 2, "at_the_highest": "a rearrangement on the way", "H_moves_Å": [1.86], "film's_change": {"furthest_move": "O by 2.22 Å", "move_over_0.5_Å": "1 O and 1 Zn", "bonds_broken": "1 Ga–O and 2 Zn–O", "bonds_made": "1 In–O, 2 Ga–O and 1 Zn–O"}, "saddle": {"its_unstable_mode_moves_most": "O", "hydrogen": [{"nearest_O_Å": 2.336, "its_metals": "Zn at 1.68 Å (4 O), In at 1.94 Å (5 O)", "Bader_charge_e": -0.41}], "moving_O's_metals": "Zn at 1.86 Å (4 O), Zn at 1.93 Å (4 O), Zn at 2.34 Å (4 O), In at 2.50 Å (6 O)", "atoms_within_3.5_Å_of_the_moving_O_xyz": "O 0.00 0.00 0.00; Zn 1.40 -0.43 -1.15; Zn -1.78 -0.72 0.13; H -0.53 1.96 1.15; Zn -0.55 2.22 -0.50; In 0.47 -1.91 1.54; O 2.35 -1.10 0.57; O -1.54 -1.67 1.80; O -2.12 -1.30 -1.70; Ga 2.47 0.31 1.96; O 0.83 -1.82 -2.46; O -2.10 1.70 -1.70; Zn -1.54 0.36 -2.90; O -3.15 0.60 0.84; O 2.69 1.86 0.72; O 2.62 0.78 -2.09; O 1.33 -0.81 3.08", "imaginary_wavenumber_cm⁻¹": 134}, "end": {"hydrogen_is": "H on metal", "hydrogen": [{"nearest_O_Å": 2.759, "its_metals": "Zn at 1.64 Å (3 O), Zn at 1.80 Å (4 O)", "Bader_charge_e": -0.45}]}, "end_over_the_start_eV": {"r²SCAN": -0.08, "HSE06": 0.05, "DD-PBE0": 0.09, "HISS": 0.25, "HSE06, relaxed": 0.06}, "barrier_eV": {"r²SCAN": 0.43, "HSE06": 0.5, "DD-PBE0": 0.54, "HISS": 0.62, "HSE06, relaxed": 0.5}, "barrier's_range_across_methods": {"eV": 0.19, "percent_of_their_mean": 36}, "zero-point_change_eV": -0.03, "other_saddles_that_slow_it": [{"over_r²SCAN's_highest_eV": {"r²SCAN": -0.04, "HSE06": -0.03, "DD-PBE0": -0.04, "HISS": -0.06}, "imaginary_wavenumber_cm⁻¹": 104, "zero-point_change_eV": -0.03, "prefactor_THz": {"100 °C": 6.7, "250 °C": 5.9, "400 °C": 5.6}}], "rates": {"100 °C": {"prefactor_THz": 13.0, "log10_of_the_rate_per_second": {"r²SCAN": 7.1, "HSE06": 6.1, "DD-PBE0": 5.7, "HISS": 4.6, "HSE06, relaxed": 6.0}, "range_in_decades": 2.5, "H's_rate_over_D's": 1.0}, "250 °C": {"prefactor_THz": 12.0, "log10_of_the_rate_per_second": {"r²SCAN": 8.7, "HSE06": 7.9, "DD-PBE0": 7.6, "HISS": 6.9, "HSE06, relaxed": 7.9}, "range_in_decades": 1.7, "H's_rate_over_D's": 1.0}, "400 °C": {"prefactor_THz": 12.0, "log10_of_the_rate_per_second": {"r²SCAN": 9.5, "HSE06": 8.9, "DD-PBE0": 8.7, "HISS": 8.2, "HSE06, relaxed": 8.9}, "range_in_decades": 1.3, "H's_rate_over_D's": 1.0}}, "notes": ["Its rates, and H's over D's (in r²SCAN), count the other saddle given too, while the barrier and the prefactor beside them are those of r²SCAN's highest alone. A height over it is from single points at both saddles, as the search left them, with spin tested only at a narrow gap. Relaxed HSE06 takes HSE06's."]}]}], "note_on_the_runs": "A run of rough relaxations has up to four, with the time of all and the steps of the longest.", "run_times": ["rough r²SCAN relaxations of a search, in our DFT code, 15 runs (172 atoms): 137 to 530 s each on 8 vCPUs (AMD EPYC, Intel Xeon).", "rough r²SCAN bands, with their saddles and descents, in our DFT code, 63 runs (172 atoms): 167 to 2,317 s each on 8 vCPUs (AMD EPYC, Intel Xeon).", "a rough r²SCAN saddle and its descents, in our DFT code (172 atoms): 256 s on 4 vCPUs (AMD EPYC).", "r²SCAN saddle search and single point, in our DFT code, 7 runs (172 atoms): 250 to 436 s each on 8 vCPUs (AMD EPYC).", "single points in HSE06, DD-PBE0, HISS, with the search for lower states, in our DFT code, 2 runs (172 atoms): 39 s each on one H100.", "HSE06 saddle search and single point, in our DFT code (172 atoms): 28 s on one H100.", "r²SCAN relaxation and single point, in our DFT code, 6 runs (172 atoms): 198 to 288 s each on 8 vCPUs (AMD EPYC).", "HSE06 relaxation and single point, in our DFT code (172 atoms): 23 s on one H100.", "the whole cell's rough r²SCAN force constants, by finite differences, in our DFT code, 7 runs (172 atoms): 159 to 215 s each on one H200.", "the whole cell's rough r²SCAN force constants, by finite differences, in our DFT code, 4 runs (172 atoms): 178 to 202 s each on one H100.", "single points in HSE06, DD-PBE0, HISS, with the search for lower states, in our DFT code, 10 runs (172 atoms): 38 to 70 s each on one H200.", "HSE06 saddle search and single point, in our DFT code, 5 runs (172 atoms): 25 to 32 s each on one H200.", "HSE06 relaxation and single point, in our DFT code, 5 runs (172 atoms): 20 to 29 s each on one H200.", "single points in r²SCAN, HSE06, DD-PBE0, HISS, with the search for lower states, in our DFT code, 6 runs (172 atoms): 41 to 53 s each on one H100."]}